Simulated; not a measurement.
{"series": "A free film of a compound in the phase non-polar orthorhombic (Pbcn) with (101) faces, 8 layers of cations thick, at its crystal's own lattice, with 2 × (H2O taken up) on each face of the cell", "what_changes": "the compound", "about": "These values are gathered from the members' own records, and the series may have further members that aren't given here. A pair of members is compared in the methods that have both. The methods disagree on it if two put it in opposite orders, each by more than any stated margin, and it's otherwise too close to tell if one is within that margin. Signs are counted likewise. A percentage is null where the mean size is within the margin. Agreement between methods doesn't show that they're right.", "quantities": [{"quantity": "the mean surface energy of its two faces, against free H2O at 0 K, in J/m²", "methods_and_checks": ["Single points, in VASP unless another code is named, on r²SCAN+rVV10 structures that the learned potential PET-MAD searched, at 0 K with static nuclei. One-shot HSE06 is HSE06's energy and levels on r²SCAN+rVV10's orbitals, without self-consistency. r²SCAN+rVV10's adsorption energies of water, with no vibrations, against 10 heats measured on oxides' powders: 39% off on average (our mark is 25%), and 10 are too large in size; the changes between them are 59% off (mark 50%), and 26 of 33 go the right way. This missed our marks. r²SCAN+rVV10's adsorption energies of water and ammonia, with no vibrations, against 6 from thermal desorption off single faces of TiO2 and MgO: 24% off on average (our mark is 25%), and 5 are too large in size; the changes between them are 40% off (mark 50%), and 6 of 6 go the right way. This met our marks. r²SCAN+rVV10's surface energies with water, against 7 measured on powders: 62% off on average (our mark is 25%), and 0 are too large in size; the changes between them are 92% off (mark 50%), and 13 of 17 go the right way. This missed our marks. A search with twice the effort, from another seed, found a lower form, by over 0.02 J/m², in 3 of 34 films with an ending or moved ions that keep their phase. The largest gain was 0.09 J/m², or 8% of their mean surface energy. The records give the forms so found, but a film with no such start may have missed as much."], "members": [{"member": "HfO2", "note": "The bare film that its change counts from is only metastable, 0.13 J/m² over one that has left the phase, in r²SCAN+rVV10.", "r²SCAN+rVV10": 0.447, "r²SCAN": 0.334, "PBEsol": 0.287, "LDA": 0.218, "one-shot HSE06": 0.344}, {"member": "ZrO2", "note": "A film that we count as having left this phase is 0.13 J/m² lower in r²SCAN+rVV10. ZrO2's free Pbcn crystal isn't quite a minimum in r²SCAN+rVV10. Any faces with which it leaves its phase are passed over, so its faces needn't be those that it has at other thicknesses.", "r²SCAN+rVV10": 0.277, "r²SCAN": 0.186, "PBEsol": 0.148, "LDA": 0.065, "one-shot HSE06": 0.255}, {"member": "Hf0.5Zr0.5O2", "note": "A film that we count as having left this phase is 0.03 J/m² lower in r²SCAN+rVV10. The bare film that its change counts from is only metastable, 0.20 J/m² over one that has left the phase, in r²SCAN+rVV10.", "r²SCAN+rVV10": 0.383, "r²SCAN": 0.279, "PBEsol": 0.24, "LDA": 0.168, "one-shot HSE06": 0.308}], "agreement": {"margin": 0.02, "all methods": {"on_each_member's_sign": {"agree": 3, "disagree": 0}, "on_each_pair's_order": {"agree": 3, "disagree": 0}}, "r²SCAN against r²SCAN+rVV10": {"on_each_member's_sign": {"agree": 3, "disagree": 0}, "on_each_pair's_order": {"agree": 3, "disagree": 0}, "mean_difference": -0.103, "mean_absolute_difference_as_percent_of_the_mean_size": 27.8, "mean_absolute_difference_in_changes_between_members_as_percent_of_their_mean_size": 12.9}, "PBEsol against r²SCAN+rVV10": {"on_each_member's_sign": {"agree": 3, "disagree": 0}, "on_each_pair's_order": {"agree": 3, "disagree": 0}, "mean_difference": -0.144, "mean_absolute_difference_as_percent_of_the_mean_size": 39.0, "mean_absolute_difference_in_changes_between_members_as_percent_of_their_mean_size": 18.2}, "LDA against r²SCAN+rVV10": {"on_each_member's_sign": {"agree": 3, "disagree": 0}, "on_each_pair's_order": {"agree": 3, "disagree": 0}, "mean_difference": -0.219, "mean_absolute_difference_as_percent_of_the_mean_size": 59.3, "mean_absolute_difference_in_changes_between_members_as_percent_of_their_mean_size": 10.0}, "one-shot HSE06 against r²SCAN+rVV10": {"on_each_member's_sign": {"agree": 3, "disagree": 0}, "on_each_pair's_order": {"agree": 3, "disagree": 0}, "mean_difference": -0.0667, "mean_absolute_difference_as_percent_of_the_mean_size": 18.1, "mean_absolute_difference_in_changes_between_members_as_percent_of_their_mean_size": 47.6}}}, {"quantity": "the film's energy over the compound's usual crystal, against free H2O at 0 K, in meV per cation", "methods_and_checks": ["Single points, in VASP unless another code is named, on r²SCAN+rVV10 structures that the learned potential PET-MAD searched, at 0 K with static nuclei. One-shot HSE06 is HSE06's energy and levels on r²SCAN+rVV10's orbitals, without self-consistency. r²SCAN+rVV10's adsorption energies of water, with no vibrations, against 10 heats measured on oxides' powders: 39% off on average (our mark is 25%), and 10 are too large in size; the changes between them are 59% off (mark 50%), and 26 of 33 go the right way. This missed our marks. r²SCAN+rVV10's adsorption energies of water and ammonia, with no vibrations, against 6 from thermal desorption off single faces of TiO2 and MgO: 24% off on average (our mark is 25%), and 5 are too large in size; the changes between them are 40% off (mark 50%), and 6 of 6 go the right way. This met our marks. r²SCAN+rVV10's surface energies with water, against 7 measured on powders: 62% off on average (our mark is 25%), and 0 are too large in size; the changes between them are 92% off (mark 50%), and 13 of 17 go the right way. This missed our marks. A search with twice the effort, from another seed, found a lower form, by over 0.02 J/m², in 3 of 34 films with an ending or moved ions that keep their phase. The largest gain was 0.09 J/m², or 8% of their mean surface energy. The records give the forms so found, but a film with no such start may have missed as much."], "members": [{"member": "HfO2", "note": "The bare film that its change counts from is only metastable, 0.13 J/m² over one that has left the phase, in r²SCAN+rVV10.", "r²SCAN+rVV10": 262.6, "r²SCAN": 199.0, "PBEsol": 224.5, "LDA": 254.3, "one-shot HSE06": 175.0}, {"member": "ZrO2", "note": "A film that we count as having left this phase is 0.13 J/m² lower in r²SCAN+rVV10. ZrO2's free Pbcn crystal isn't quite a minimum in r²SCAN+rVV10. Any faces with which it leaves its phase are passed over, so its faces needn't be those that it has at other thicknesses.", "r²SCAN+rVV10": 230.3, "r²SCAN": 184.7, "PBEsol": 206.4, "LDA": 218.8, "one-shot HSE06": 189.3}, {"member": "Hf0.5Zr0.5O2", "note": "A film that we count as having left this phase is 0.03 J/m² lower in r²SCAN+rVV10. The bare film that its change counts from is only metastable, 0.20 J/m² over one that has left the phase, in r²SCAN+rVV10.", "r²SCAN+rVV10": 254.3, "r²SCAN": 196.5, "PBEsol": 222.7, "LDA": 248.0, "one-shot HSE06": 180.4}], "agreement": {"margin": 3.0, "all methods": {"on_each_member's_sign": {"agree": 3, "disagree": 0}, "on_each_pair's_order": {"agree": 0, "disagree": 3}}, "r²SCAN against r²SCAN+rVV10": {"on_each_member's_sign": {"agree": 3, "disagree": 0}, "on_each_pair's_order": {"agree": 2, "disagree": 0, "too_close_to_tell": 1}, "mean_difference": -55.7, "mean_absolute_difference_as_percent_of_the_mean_size": 22.4, "mean_absolute_difference_in_changes_between_members_as_percent_of_their_mean_size": 55.7}, "PBEsol against r²SCAN+rVV10": {"on_each_member's_sign": {"agree": 3, "disagree": 0}, "on_each_pair's_order": {"agree": 2, "disagree": 0, "too_close_to_tell": 1}, "mean_difference": -31.2, "mean_absolute_difference_as_percent_of_the_mean_size": 12.5, "mean_absolute_difference_in_changes_between_members_as_percent_of_their_mean_size": 44.0}, "LDA against r²SCAN+rVV10": {"on_each_member's_sign": {"agree": 3, "disagree": 0}, "on_each_pair's_order": {"agree": 3, "disagree": 0}, "mean_difference": -8.7, "mean_absolute_difference_as_percent_of_the_mean_size": 3.5, "mean_absolute_difference_in_changes_between_members_as_percent_of_their_mean_size": 16.1}, "one-shot HSE06 against r²SCAN+rVV10": {"on_each_member's_sign": {"agree": 3, "disagree": 0}, "on_each_pair's_order": {"agree": 0, "disagree": 3}, "mean_difference": -67.5, "mean_absolute_difference_as_percent_of_the_mean_size": 27.1, "mean_absolute_difference_in_changes_between_members_as_percent_of_their_mean_size": 144.3}}}, {"quantity": "the film's gap, in eV", "methods_and_checks": ["Single points, in VASP unless another code is named, on r²SCAN+rVV10 structures that the learned potential PET-MAD searched, at 0 K with static nuclei. One-shot HSE06 is HSE06's energy and levels on r²SCAN+rVV10's orbitals, without self-consistency. The crystals' ionisation energies in HSE06, one-shot or self-consistent, against 9 from photoemission on oxides and GaN: 7% off on average (our mark is 10%), and 3 are too large in size; the changes between them are 71% off (mark 50%), and 24 of 27 go the right way. This missed our marks. A search with twice the effort, from another seed, found a lower form, by over 0.02 J/m², in 3 of 34 films with an ending or moved ions that keep their phase. The largest gain was 0.09 J/m², or 8% of their mean surface energy. The records give the forms so found, but a film with no such start may have missed as much. With hydrogen on the faces, the levels depend on which of several nearly tied arrangements is lowest. In 33 of our first 94 watered films with several forms, those within 0.1 eV of each other differed by over 0.5 eV in the vacuum's step, and by up to 1.9 eV, or 30% of an ionisation energy. One-shot gaps are wider than self-consistent ones by 10% in TiO2, 32% in CeO2, and within 5% of them in our other compounds that had both."], "members": [{"member": "HfO2", "note": "The bare film that its change counts from is only metastable, 0.13 J/m² over one that has left the phase, in r²SCAN+rVV10.", "r²SCAN+rVV10": 5.31, "one-shot HSE06": 6.56}, {"member": "ZrO2", "note": "A film that we count as having left this phase is 0.13 J/m² lower in r²SCAN+rVV10. ZrO2's free Pbcn crystal isn't quite a minimum in r²SCAN+rVV10. Any faces with which it leaves its phase are passed over, so its faces needn't be those that it has at other thicknesses.", "r²SCAN+rVV10": 4.69, "one-shot HSE06": 5.92}, {"member": "Hf0.5Zr0.5O2", "note": "A film that we count as having left this phase is 0.03 J/m² lower in r²SCAN+rVV10. The bare film that its change counts from is only metastable, 0.20 J/m² over one that has left the phase, in r²SCAN+rVV10.", "r²SCAN+rVV10": 5.06, "one-shot HSE06": 6.33}], "agreement": {"margin": 0.05, "one-shot HSE06 against r²SCAN+rVV10": {"on_each_member's_sign": {"agree": 3, "disagree": 0}, "on_each_pair's_order": {"agree": 3, "disagree": 0}, "mean_difference": 1.25, "mean_absolute_difference_as_percent_of_the_mean_size": 24.9, "mean_absolute_difference_in_changes_between_members_as_percent_of_their_mean_size": 6.5}}}, {"quantity": "the crystal's ionisation energy through the film's faces, as their mean, in eV", "methods_and_checks": ["Single points, in VASP unless another code is named, on r²SCAN+rVV10 structures that the learned potential PET-MAD searched, at 0 K with static nuclei. One-shot HSE06 is HSE06's energy and levels on r²SCAN+rVV10's orbitals, without self-consistency. The crystals' ionisation energies in HSE06, one-shot or self-consistent, against 9 from photoemission on oxides and GaN: 7% off on average (our mark is 10%), and 3 are too large in size; the changes between them are 71% off (mark 50%), and 24 of 27 go the right way. This missed our marks. A search with twice the effort, from another seed, found a lower form, by over 0.02 J/m², in 3 of 34 films with an ending or moved ions that keep their phase. The largest gain was 0.09 J/m², or 8% of their mean surface energy. The records give the forms so found, but a film with no such start may have missed as much. With hydrogen on the faces, the levels depend on which of several nearly tied arrangements is lowest. In 33 of our first 94 watered films with several forms, those within 0.1 eV of each other differed by over 0.5 eV in the vacuum's step, and by up to 1.9 eV, or 30% of an ionisation energy. One-shot gaps are wider than self-consistent ones by 10% in TiO2, 32% in CeO2, and within 5% of them in our other compounds that had both."], "members": [{"member": "HfO2", "note": "The bare film that its change counts from is only metastable, 0.13 J/m² over one that has left the phase, in r²SCAN+rVV10.", "r²SCAN+rVV10": 7.11, "one-shot HSE06": 7.85}, {"member": "ZrO2", "note": "A film that we count as having left this phase is 0.13 J/m² lower in r²SCAN+rVV10. ZrO2's free Pbcn crystal isn't quite a minimum in r²SCAN+rVV10. Any faces with which it leaves its phase are passed over, so its faces needn't be those that it has at other thicknesses.", "r²SCAN+rVV10": 7.01, "one-shot HSE06": 7.76}, {"member": "Hf0.5Zr0.5O2", "note": "A film that we count as having left this phase is 0.03 J/m² lower in r²SCAN+rVV10. The bare film that its change counts from is only metastable, 0.20 J/m² over one that has left the phase, in r²SCAN+rVV10.", "r²SCAN+rVV10": 6.97, "one-shot HSE06": 7.72}], "agreement": {"margin": 0.05, "one-shot HSE06 against r²SCAN+rVV10": {"on_each_member's_sign": {"agree": 3, "disagree": 0}, "on_each_pair's_order": {"agree": 2, "disagree": 0, "too_close_to_tell": 1}, "mean_difference": 0.747, "mean_absolute_difference_as_percent_of_the_mean_size": 10.6, "mean_absolute_difference_in_changes_between_members_as_percent_of_their_mean_size": 7.1}}}, {"quantity": "the energy of the change from the bare film, against free H2O at 0 K, in eV for each (H2O taken up)", "methods_and_checks": ["Single points, in VASP unless another code is named, on r²SCAN+rVV10 structures that the learned potential PET-MAD searched, at 0 K with static nuclei. One-shot HSE06 is HSE06's energy and levels on r²SCAN+rVV10's orbitals, without self-consistency. r²SCAN+rVV10's adsorption energies of water, with no vibrations, against 10 heats measured on oxides' powders: 39% off on average (our mark is 25%), and 10 are too large in size; the changes between them are 59% off (mark 50%), and 26 of 33 go the right way. This missed our marks. r²SCAN+rVV10's adsorption energies of water and ammonia, with no vibrations, against 6 from thermal desorption off single faces of TiO2 and MgO: 24% off on average (our mark is 25%), and 5 are too large in size; the changes between them are 40% off (mark 50%), and 6 of 6 go the right way. This met our marks. r²SCAN+rVV10's surface energies with water, against 7 measured on powders: 62% off on average (our mark is 25%), and 0 are too large in size; the changes between them are 92% off (mark 50%), and 13 of 17 go the right way. This missed our marks. A search with twice the effort, from another seed, found a lower form, by over 0.02 J/m², in 3 of 34 films with an ending or moved ions that keep their phase. The largest gain was 0.09 J/m², or 8% of their mean surface energy. The records give the forms so found, but a film with no such start may have missed as much."], "members": [{"member": "HfO2", "note": "The bare film that its change counts from is only metastable, 0.13 J/m² over one that has left the phase, in r²SCAN+rVV10.", "r²SCAN+rVV10": -1.892, "r²SCAN": -1.775, "PBEsol": -1.633, "LDA": -1.978, "one-shot HSE06": -1.649}, {"member": "Hf0.5Zr0.5O2", "note": "A film that we count as having left this phase is 0.03 J/m² lower in r²SCAN+rVV10. The bare film that its change counts from is only metastable, 0.20 J/m² over one that has left the phase, in r²SCAN+rVV10.", "r²SCAN+rVV10": -1.772, "r²SCAN": -1.662, "PBEsol": -1.515, "LDA": -1.826, "one-shot HSE06": -1.551}], "agreement": {"margin": 0.03, "all methods": {"on_each_member's_sign": {"agree": 2, "disagree": 0}, "on_each_pair's_order": {"agree": 1, "disagree": 0}}, "r²SCAN against r²SCAN+rVV10": {"on_each_member's_sign": {"agree": 2, "disagree": 0}, "on_each_pair's_order": {"agree": 1, "disagree": 0}, "mean_difference": 0.114, "mean_absolute_difference_as_percent_of_the_mean_size": 6.2, "mean_absolute_difference_in_changes_between_members_as_percent_of_their_mean_size": 5.8}, "PBEsol against r²SCAN+rVV10": {"on_each_member's_sign": {"agree": 2, "disagree": 0}, "on_each_pair's_order": {"agree": 1, "disagree": 0}, "mean_difference": 0.258, "mean_absolute_difference_as_percent_of_the_mean_size": 14.1, "mean_absolute_difference_in_changes_between_members_as_percent_of_their_mean_size": 1.7}, "LDA against r²SCAN+rVV10": {"on_each_member's_sign": {"agree": 2, "disagree": 0}, "on_each_pair's_order": {"agree": 1, "disagree": 0}, "mean_difference": -0.07, "mean_absolute_difference_as_percent_of_the_mean_size": 3.8, "mean_absolute_difference_in_changes_between_members_as_percent_of_their_mean_size": 26.7}, "one-shot HSE06 against r²SCAN+rVV10": {"on_each_member's_sign": {"agree": 2, "disagree": 0}, "on_each_pair's_order": {"agree": 1, "disagree": 0}, "mean_difference": 0.232, "mean_absolute_difference_as_percent_of_the_mean_size": 12.7, "mean_absolute_difference_in_changes_between_members_as_percent_of_their_mean_size": 18.3}}}, {"quantity": "the mean surface stress, in N/m", "methods_and_checks": ["Single points, in VASP unless another code is named, on r²SCAN+rVV10 structures that the learned potential PET-MAD searched, at 0 K with static nuclei. One-shot HSE06 is HSE06's energy and levels on r²SCAN+rVV10's orbitals, without self-consistency. It hasn't been checked against measurements. A search with twice the effort, from another seed, found a lower form, by over 0.02 J/m², in 3 of 34 films with an ending or moved ions that keep their phase. The largest gain was 0.09 J/m², or 8% of their mean surface energy. The records give the forms so found, but a film with no such start may have missed as much."], "members": [{"member": "HfO2", "note": "The bare film that its change counts from is only metastable, 0.13 J/m² over one that has left the phase, in r²SCAN+rVV10.", "r²SCAN+rVV10": 1.73}, {"member": "ZrO2", "note": "A film that we count as having left this phase is 0.13 J/m² lower in r²SCAN+rVV10. ZrO2's free Pbcn crystal isn't quite a minimum in r²SCAN+rVV10. Any faces with which it leaves its phase are passed over, so its faces needn't be those that it has at other thicknesses.", "r²SCAN+rVV10": 3.32}, {"member": "Hf0.5Zr0.5O2", "note": "A film that we count as having left this phase is 0.03 J/m² lower in r²SCAN+rVV10. The bare film that its change counts from is only metastable, 0.20 J/m² over one that has left the phase, in r²SCAN+rVV10.", "r²SCAN+rVV10": 2.02}]}]}